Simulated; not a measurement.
{"formula": "SrHfO3", "space_group": "Pnma", "property": "barrier to an ion's migration", "of": {"ion": "Sr", "charge": 2, "mechanism": "vacancy", "path": "the easiest"}, "method": {"name": "r²SCAN in a supercell, on paths from nudged elastic bands in the learned potential PET-MAD", "program": "The DFT code, with UPET 0.3.1 and ASE 3.30 for the paths", "known_error": "For doubly charged ions in crystals without moments we have compared only four barriers with measurements, which plain r²SCAN missed by 0.1 to 0.3 eV, three of them too low; the highest of those barriers is about 2.7 eV."}, "notes": ["The barrier is the least energy, above the lowest form of one isolated vacancy, at which the hops that were found join into an endless path. The energy to make the vacancy, its binding to other defects, and zero-point motion are left out.", "The supercell has 80 atoms and repeats every 11.5 Å, with the crystal's lattice held. The vacancy is made by removing Sr²⁺, against a uniform background charge, so no polaron goes with it.", "The potential's own values and the size corrections come from structures that the learned potential PET-MAD relaxed and DFT didn't. The potential was trained on r²SCAN, and has no notion of charge.", "Each energy has its own size correction, for the strain between the defect and its periodic copies, which the potential finds in a cell of 320 atoms. By a sum over point charges, the charge's interaction with its copies makes the barrier too high by about 0.8 eV divided by the static permittivity, which wasn't calculated.", "The limiting hop is that of DFT's path, and needn't be the one that sets the potential's own barrier.", "Fixed settings of the search for hops, unless a run says otherwise: BFGS relaxes the defect's forms to 0.015 eV/Å or for 150 steps, whichever comes first. A band starts with 5 to 9 images between its ends, and has springs of 1 eV/Å² and the improved tangent. FIRE moves it to 0.3 eV/Å or for 25 steps, and then, with its top image climbing and looser limits for the others, to 0.04 eV/Å or for 80 steps. A band that passes a resting place is split there. A top image that hasn't settled is then moved on its own, by BFGS. A hop is given up if its ends relax to other places, if over 0.12 eV/Å is left on its top image, or if an atom jumps over 2.2 Å between images. In a larger cell BFGS relaxes each form and saddle to 0.01 eV/Å or for 110 steps, with a saddle kept from moving along its band. Any band still running 120 minutes into the search is stopped, and so is any relaxation at 180 minutes.", "Fixed settings of DFT's correction of a hop: it takes up to 10 quasi-Newton steps, which start from the potential's force constants and move no atom over 0.2 Å. They end once the next is predicted to change the energy by under 0.02 eV, or 0.06 after the last that is allowed, and that change is added. A saddle whose first forces reach 0.15 eV/Å (rms) is also tested by a step off it, if any step is left.", "The values leave out spin–orbit coupling.", "The remaining notes are on the crystal's structure and ground state.", "The gap in r²SCAN is typically 20 to 30% too narrow, by our tests.", "With spin–orbit coupling a gap in r²SCAN is usually too narrow, so it needn't be nearer the real one than the gap without."], "caution": "Some of these results are doubtful; see the notes after them.", "structure": {"cell": {"a": 5.798, "b": 8.164, "c": 5.768}, "sites": [["Sr", "4c", 0.0264, 0.25, 0.4943], ["Hf", "4a", 0, 0, 0], ["O", "4c", 0.4849, 0.25, 0.5694], ["O", "8d", 0.2176, 0.5365, 0.7175]], "relaxed_in": "r²SCAN", "starting_structure": "a calculated one from the Materials Project"}, "values": {"barrier_eV": 3.46, "path_crosses_the_crystal": "along b", "hops_calculated_in_DFT": [{"between": "two Sr sites", "length_Å": 4.09, "saddle_above_the_lowest_form_eV": 3.46}, {"between": "two Sr sites", "length_Å": 4.14, "direction": "along ⟨101⟩", "saddle_above_the_lowest_form_eV": 3.56}, {"between": "two Sr sites", "length_Å": 4.04, "direction": "along ⟨101⟩", "saddle_above_the_lowest_form_eV": 3.61}], "neighbours_of_the_moving_ion": {"at_the_limiting_saddle": "4 O at 2.29 to 2.35 Å and 4 Hf at 3.03 to 3.06 Å", "nearest_other_atom_there": "O at 3.21 Å", "nearest_O_there_had_they_not_moved": "1.80 to 2.33 Å", "nearest_O_when_it_is_on_its_lattice_site": "8 at 2.53 to 2.89 Å"}, "size_correction_in_the_barrier_eV": -0.18, "by_the_learned_potential_alone": {"barrier_eV": 3.53, "energies_along_the_limiting_hop_without_size_correction_eV": [0.0, 0.39, 1.37, 2.8, 3.72, 2.86, 1.41, 0.38, 0.0], "limiting_hop_bows_by_Å": 0.1}}, "ground_state": {"method": "r²SCAN", "program": "dft", "energy_above_hull_meV_per_atom": 0, "magnetic_order": "none"}, "notes_on_the_results": {"notes": ["For the lowest vacancy and the other saddles, DFT's energy is that of a structure which the potential relaxed and DFT didn't, since DFT's forces on it were already small.", "On the potential's vacancy and saddle, r²SCAN found forces of 0.04 eV/Å (rms). Relaxing the saddle in r²SCAN moved atoms by up to 0.06 Å. That took 1 step for the saddle.", "Joining hops into one network in all three directions takes 3.56 eV, by a calculation that rests partly on structures which only the potential relaxed.", "The potential's own barrier is rough, as any over 3 eV is, since a potential learns few cells that are so squeezed.", "In the supercell the potential has 3.70 eV for the saddle that limits its own easiest path, and on the same structures, with no atom moved, a second potential, PET-OMat, has 3.68 eV.", "The search follows a limited number of forms and hops, and can miss a lower path. Of 6 candidate hops, 3 were followed to a saddle."]}, "run_times": {"this_property": ["The learned potential PET-MAD, relaxations and nudged elastic bands for a vacancy's hops (79 atoms, at least 3 paths, minima and saddles relaxed again with 319 atoms): 3.9 min on 16 vCPUs (Intel Xeon).", "The learned potential PET-MAD, finite-difference Hessian to precondition DFT's steps, 4 runs (79 atoms): 67 s to 1.8 min each on 4 vCPUs (AMD EPYC), summing to 5.9 min.", "r²SCAN single point, 5 runs (79 atoms, 1 k-point, charged cell): 21 to 36 s each on 4 vCPUs (AMD EPYC), summing to 2.0 min.", "Together these used 93 vCPU-minutes."]}}